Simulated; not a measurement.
{"formula": "AgTcBr5", "space_group": "C2/c", "property": "effective masses", "method": {"name": "r²SCAN+rVV10 without spin–orbit coupling or phonons, as the bare bands' conductivity masses, averaged over each edge's carriers at 300 K", "program": "The DFT code and BoltzTraP2 26.3.1", "known_error": "We have no test on magnets, whose masses depend strongly on the functional."}, "notes": ["A carrier's mass is the harmonic mean over directions.", "The distance to the next band is the least at one k-point, among the states within 0.1 eV of the edge.", "The moments are held in their order, which a real crystal may have lost at 300 K. Another order, even of nearly the same energy, can halve or double a heavy mass.", "The remaining notes are on the crystal's structure and ground state.", "Without a U, the gap in r²SCAN+rVV10 of a compound with moments on an open d shell can be several times too narrow.", "r²SCAN+rVV10 can choose the wrong magnetic order, or give one to a crystal that really has none."], "caution": "Some of these results are doubtful; see the notes after them.", "values": {"electron_mass_mₑ": 1.1, "electron_masses_by_direction_mₑ": {"at 3° from c": 0.42, "along b": 5.6, "at 3° from the normal to the bc plane": 12}, "electron_density_of_states_mass_mₑ": 3.7, "effective_density_of_conduction_states_at_300_K_per_cm3": 1.8e+20, "conduction_bottom_at": "Γ", "distance_to_the_next_conduction_band_of_its_spin_eV": 0.28, "hole_mass_mₑ": 2.3, "hole_masses_by_direction_mₑ": {"at 14° from the normal to the bc plane": 1.6, "along b": 1.9, "at 14° from c": 7.8}, "hole_density_of_states_mass_mₑ": 3.9, "effective_density_of_valence_states_at_300_K_per_cm3": 1.9e+20, "valence_top_at": "Γ", "distance_to_the_next_valence_band_of_its_spin_eV": 0.16}, "structure": {"cell": {"a": 10.172, "b": 11.79, "c": 9.447, "beta": 132.17}, "sites": [["Ag", "4e", 0, 0.3752, 0.25], ["Tc", "4a", 0, 0, 0], ["Br", "4e", 0, 0.9112, 0.25], ["Br", "8f", 0.0889, 0.1943, 0.4929], ["Br", "8f", 0.179, 0.4521, 0.743]], "relaxed_in": "r²SCAN+rVV10", "starting_structure": "a calculated one from the Alexandria database"}, "ground_state": {"method": "r²SCAN+rVV10", "program": "dft", "energy_above_hull_meV_per_atom": 90, "magnetic_order": "antiferromagnetic"}, "notes_on_the_results": {"notes": ["The gap of these bands, 0.82 eV, is well under HSE06's, 1.48, so their edges may be other states than the real ones, or have other shapes.", "The remaining notes are on the crystal's structure and ground state.", "The crystal's relaxation moved far from the starting structure."]}, "run_times": {"this_property": ["r²SCAN+rVV10 single point with band energies, 6 runs (14 atoms, 100 k-points, spin-polarised): from 30 s (bands at 1 k-point) to 2.7 min (bands at 283 k-points) on 16 vCPUs (Intel Xeon), summing to 7.5 min.", "BoltzTraP2, band interpolation and Boltzmann transport (14 atoms, 10 bands, 589 irreducible k-points): 11 s on 4 vCPUs (AMD EPYC).", "Together these used 2.0 vCPU-hours."]}}